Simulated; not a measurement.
{"material": "amorphous SiO₂/largely crystalline HfO₂ with an oxide layer of 75% Ca and 25% Nb", "family": "dipole layers between amorphous silica and largely crystalline hafnia", "design": {"dopant": "Nb", "codopant": "Ca", "share": 75}, "added_cations_1e14_per_cm2": {"Ca": 5.44, "Nb": 1.81}, "method": "Learned potentials made this structure. NEP89 quenched the two films, and PET-MAD relaxed them, and then, with every mass set to 25 u, melted the middle of the stack at 5000 K, held it at 3200 K for 4.5 ps, cooled it to 1400 K in 9 ps and then to 100 K, and relaxed it. r²SCAN at 500 eV (PAW, Γ point, dipole correction) then relaxed it for up to 12 steps, towards 0.12 eV/Å. Atoms tagged 0 stayed where the potentials put them, and those tagged 2 moved as one body. The undoped stacks' and crystalline oxides' values were calculated beforehand in the DFT code, with the same PAW files. A threshold shift is the vacuum step of a blank, which is the same stack with a layer of HfO₂, less this stack's.", "check_against_measurements": "This method missed its check: for six elements, differences between mean shifts were 0.32 V off, where 0.25 was allowed and predicting no change gives 0.44. That supports a large change's direction, and not its size. The other quantities are unchecked. No measured shift was compared for Ca. No measured shift was compared for Nb.", "limits": "There is no silicon channel, gate metal or fixed charge, and the layer was put at the interface by hand. The potentials have no explicit long-range electrostatics. PET-MAD's energies favour large dipoles more than r²SCAN's do, so it probably exaggerates differences between layers. The slab's free faces can set its gap. The melt's height is fixed by an assumed volume for each oxide, which the added thickness mostly repeats.", "note": "This is one small glass. Its step scatters from glass to glass by 0.6 to 1.2 V, depending on the layer, so only the mean of many is a prediction. A state's shares are as the DFT code divides it among the atoms, and another division would give other shares.", "zero_of_the_shifts": "The blank only adds HfO₂ to HfO₂, which should shift nothing, yet its vacuum step lies 0.26 ± 0.05 V from that of the stack with no layer, for an unknown cause. So the zero of these shifts is unsure by about that much, and those from the blank were mostly more negative than the measured ones.", "threshold_shift_of_all_cells_V": {"mean": -0.777, "standard_error": 0.077, "cells": 128, "mean_from_the_stack_with_no_layer": -0.513}, "r2SCAN": {"vacuum_step_hafnia_less_silica_eV": -1.048, "slab_gap_eV": 3.757, "highest_filled_state_shares": {"Si": 0.0, "O": 0.95, "Hf": 0.05, "Nb": 0.0, "Ca": 0.0}, "lowest_empty_state_shares": {"Si": 0.0, "O": 0.34, "Hf": 0.1, "Nb": 0.55, "Ca": 0.01}, "threshold_shift_V": -0.646, "largest_force_left_eV_per_angstrom": 0.488, "dopants": {"Ca": {"effective_coordination_number": 5.08, "oxygen_bond_angstrom": 2.386, "share_of_its_oxygens_on_Si": 0.42, "share_of_its_oxygens_on_Hf": 0.62}, "Nb": {"effective_coordination_number": 4.32, "oxygen_bond_angstrom": 1.916, "share_of_its_oxygens_on_Si": 0.22, "share_of_its_oxygens_on_Hf": 0.56}}, "Si_O_Si_bridges": 41, "oxygens_on_one_Si": 14, "O_O_bonds": 0}, "structure_from_the_learned_potentials": {"cell_angstrom": [10.5, 10.5, 29.0], "elements": "Si O O O O O Si O O O O O Si Si O Si O O O Si O O O Si O Si Si Si O O Si Si O Si Si Si O O O Si Si O Si O O Si O O O O O Si O Si O O O O Si O Si O Si O O O O O O O O O O O O O O O Hf Hf O O O O O Hf Hf Hf Hf O O O O O O O Hf O Hf Hf O Hf O Hf Hf O O O O O Hf O O O O O O Hf O O O Hf O O Hf Hf O Hf O O Hf O Hf Hf O Hf O O O O O O Hf Hf O O O O O Nb Ca O Ca O O O O Ca Ca O Ca Nb Ca", "tags": "1101111100111111100001001000011101100010000010000010101010100010111001111112221212212121112122112122222122211121121221121211111222122122111222111111111111111111111", "positions_angstrom": [[9.619, 2.789, 11.516], [2.412, 6.953, 17.968], [5.498, 1.942, 7.808], [5.768, 8.221, 11.924], [8.768, 1.881, 12.563], [3.744, 7.891, 10.023], [2.666, 6.859, 9.421], [6.932, 1.193, 14.449], [8.62, 5.064, 6.708], [3.021, 6.167, 8.015], [7.251, 3.508, 15.787], [3.3, 4.367, 17.592], [4.986, 8.787, 10.614], [8.482, 1.028, 13.943], [4.552, 6.031, 12.405], [2.207, 7.424, 14.505], [6.937, 5.862, 11.463], [2.45, 4.68, 5.806], [6.457, 4.384, 8.037], [3.416, 8.642, 6.269], [3.221, 0.674, 7.448], [8.321, 5.9, 9.233], [1.993, 8.897, 7.065], [6.089, 3.212, 6.986], [9.387, 6.806, 11.64], [8.752, 9.887, 7.33], [2.376, 6.126, 6.5], [6.188, 8.374, 7.82], [5.011, 3.895, 5.982], [1.786, 10.144, 10.83], [3.003, 5.779, 12.149], [3.035, 0.59, 11.027], [9.232, 0.253, 6.031], [8.45, 5.72, 10.866], [1.944, 2.91, 12.782], [0.744, 7.982, 7.592], [3.233, 3.182, 7.801], [9.786, 8.64, 7.503], [1.182, 7.594, 9.159], [7.53, 5.58, 7.824], [8.826, 3.444, 6.61], [0.48, 1.343, 7.648], [0.002, 1.269, 6.089], [3.533, 9.895, 5.239], [2.449, 5.805, 10.617], [3.462, 3.5, 6.202], [7.404, 2.807, 6.138], [4.726, 8.61, 7.203], [8.807, 0.345, 8.65], [3.287, 2.171, 5.295], [6.636, 6.886, 13.952], [3.953, 1.818, 8.35], [3.324, 8.57, 14.804], [2.821, 0.724, 5.842], [2.778, 4.312, 12.703], [9.991, 2.781, 5.682], [3.585, 1.611, 9.861], [9.069, 2.975, 8.152], [6.018, 6.692, 12.488], [6.768, 6.92, 7.402], [9.789, 1.638, 8.709], [0.836, 6.633, 6.662], [3.525, 5.8, 18.319], [7.237, 9.408, 7.156], [4.41, 10.175, 11.184], [10.056, 1.87, 10.254], [8.845, 4.148, 11.131], [3.229, 7.18, 5.588], [1.272, 0.677, 5.328], [0.629, 7.753, 14.877], [8.751, 9.913, 13.882], [6.073, 8.744, 9.401], [3.781, 1.869, 20.042], [0.221, 5.573, 18.523], [1.377, 3.15, 19.274], [10.124, 5.315, 23.712], [2.067, 5.321, 23.751], [7.635, 3.573, 21.943], [2.595, 3.889, 15.658], [0.919, 0.066, 23.332], [9.135, 10.437, 17.876], [10.161, 3.565, 21.754], [2.068, 8.815, 23.751], [7.675, 6.913, 18.612], [4.868, 5.327, 23.693], [10.088, 10.434, 19.675], [3.499, 8.82, 22.217], [2.558, 1.858, 18.46], [9.331, 3.6, 15.891], [3.689, 8.921, 20.12], [4.87, 1.826, 23.695], [1.373, 0.395, 18.999], [10.161, 7.067, 21.755], [4.91, 7.072, 21.734], [3.867, 5.441, 19.909], [9.24, 1.816, 20.04], [8.752, 5.323, 22.239], [2.58, 1.897, 16.46], [8.751, 1.823, 22.239], [0.919, 7.068, 23.333], [7.637, 7.075, 21.943], [6.16, 0.075, 23.326], [4.869, 8.824, 23.691], [2.338, 8.946, 18.678], [0.92, 3.567, 23.334], [2.381, 0.067, 21.933], [4.909, 3.57, 21.738], [6.416, 10.479, 17.834], [9.007, 5.314, 20.252], [5.429, 2.599, 17.569], [6.161, 3.574, 23.326], [0.713, 4.265, 16.304], [6.208, 8.714, 19.578], [7.309, 5.325, 23.756], [6.346, 1.694, 19.959], [2.383, 3.57, 21.936], [10.124, 8.823, 23.711], [0.455, 6.318, 16.646], [1.531, 0.139, 14.439], [2.071, 1.816, 23.751], [8.761, 8.901, 20.065], [6.161, 7.075, 23.323], [9.143, 3.351, 17.787], [2.395, 6.008, 15.324], [5.886, 6.706, 19.735], [10.075, 3.742, 19.546], [9.862, 7.802, 17.479], [3.5, 1.82, 22.219], [7.312, 1.826, 23.761], [7.633, 0.076, 21.945], [5.314, 3.303, 19.659], [7.309, 8.826, 23.757], [3.499, 5.322, 22.219], [5.179, 10.45, 19.501], [2.38, 7.07, 21.932], [8.751, 8.826, 22.237], [0.709, 8.564, 19.722], [4.982, 6.49, 17.91], [9.184, 5.676, 15.628], [4.908, 0.073, 21.738], [10.129, 1.817, 23.707], [10.159, 0.063, 21.752], [9.695, 7.06, 19.468], [7.677, 8.934, 17.993], [6.504, 4.813, 19.672], [2.17, 7.022, 12.87], [3.72, 10.495, 18.07], [0.551, 3.239, 12.066], [4.674, 0.614, 15.304], [5.69, 2.316, 15.703], [6.116, 9.412, 14.579], [1.627, 2.818, 14.325], [0.618, 8.407, 11.352], [7.396, 8.349, 16.121], [1.71, 9.495, 16.791], [9.411, 1.708, 15.123], [2.811, 1.668, 12.235], [7.722, 1.718, 18.218], [10.2, 9.863, 15.834], [4.538, 3.513, 14.978], [6.926, 6.095, 16.407], [2.816, 10.473, 15.616], [8.873, 7.406, 14.003]]}, "structure_after_r2SCAN": {"cell_angstrom": [10.5, 10.5, 29.0], "elements": "Si O O O O O Si O O O O O Si Si O Si O O O Si O O O Si O Si Si Si O O Si Si O Si Si Si O O O Si Si O Si O O Si O O O O O Si O Si O O O O Si O Si O Si O O O O O O O O O O O O O O O Hf Hf O O O O O Hf Hf Hf Hf O O O O O O O Hf O Hf Hf O Hf O Hf Hf O O O O O Hf O O O O O O Hf O O O Hf O O Hf Hf O Hf O O Hf O Hf Hf O Hf O O O O O O Hf Hf O O O O O Nb Ca O Ca O O O O Ca Ca O Ca Nb Ca", "tags": "1101111100111111100001001000011101100010000010000010101010100010111001111112221212212121112122112122222122211121121221121211111222122122111222111111111111111111111", "positions_angstrom": [[9.612, 2.721, 11.492], [2.708, 6.458, 17.736], [5.498, 1.942, 7.808], [5.667, 8.026, 11.95], [8.866, 1.706, 12.514], [3.704, 7.745, 10.057], [2.582, 6.767, 9.449], [7.265, 0.455, 14.285], [8.62, 5.064, 6.708], [3.021, 6.167, 8.015], [7.655, 2.938, 15.398], [3.635, 3.862, 17.38], [4.93, 8.646, 10.626], [8.796, 0.547, 13.708], [4.659, 5.647, 12.217], [2.487, 7.013, 14.447], [6.961, 5.821, 11.213], [2.45, 4.68, 5.806], [6.457, 4.384, 8.037], [3.416, 8.642, 6.269], [3.221, 0.674, 7.448], [8.438, 5.861, 9.157], [1.993, 8.897, 7.065], [6.089, 3.212, 6.986], [9.442, 6.653, 11.61], [8.752, 9.887, 7.33], [2.376, 6.126, 6.5], [6.188, 8.374, 7.82], [5.011, 3.895, 5.982], [1.723, 10.088, 10.633], [3.079, 5.512, 12.04], [2.996, 0.472, 10.931], [9.232, 0.253, 6.031], [8.508, 5.63, 10.773], [1.864, 2.752, 12.73], [0.744, 7.982, 7.592], [3.233, 3.182, 7.801], [9.786, 8.64, 7.503], [1.141, 7.539, 9.158], [7.53, 5.58, 7.824], [8.826, 3.444, 6.61], [0.48, 1.343, 7.648], [0.002, 1.269, 6.089], [3.533, 9.895, 5.239], [2.466, 5.569, 10.536], [3.462, 3.5, 6.202], [7.404, 2.807, 6.138], [4.726, 8.61, 7.203], [8.807, 0.345, 8.65], [3.287, 2.171, 5.295], [6.733, 6.533, 13.793], [3.953, 1.818, 8.35], [3.647, 8.107, 14.813], [2.821, 0.724, 5.842], [2.812, 4.076, 12.709], [9.991, 2.781, 5.682], [3.637, 1.548, 9.861], [9.069, 2.975, 8.152], [6.039, 6.461, 12.349], [6.768, 6.92, 7.402], [9.789, 1.638, 8.709], [0.836, 6.633, 6.662], [3.827, 5.305, 18.102], [7.237, 9.408, 7.156], [4.339, 10.039, 11.168], [10.129, 1.849, 10.237], [8.778, 4.031, 11.09], [3.229, 7.18, 5.588], [1.272, 0.677, 5.328], [0.922, 7.316, 14.869], [9.375, 9.557, 13.296], [6.042, 8.665, 9.422], [4.097, 1.349, 19.806], [0.578, 5.073, 18.424], [1.666, 2.623, 19.059], [10.427, 4.754, 23.488], [2.37, 4.759, 23.527], [7.938, 3.011, 21.719], [2.902, 3.453, 15.472], [1.222, -0.496, 23.108], [9.465, 9.878, 17.661], [10.465, 3.003, 21.531], [2.371, 8.253, 23.527], [7.943, 6.348, 18.388], [5.172, 4.765, 23.469], [10.393, 9.889, 19.465], [3.803, 8.258, 21.993], [2.832, 1.327, 18.265], [9.821, 3.051, 15.611], [4.002, 8.365, 19.87], [5.173, 1.265, 23.471], [1.716, -0.126, 18.929], [10.464, 6.505, 21.531], [5.213, 6.51, 21.511], [4.142, 4.965, 19.687], [9.531, 1.268, 19.793], [9.055, 4.761, 22.015], [2.816, 1.452, 16.249], [9.055, 1.261, 22.015], [1.223, 6.506, 23.11], [7.94, 6.513, 21.72], [6.463, -0.487, 23.103], [5.172, 8.263, 23.467], [2.62, 8.443, 18.461], [1.224, 3.005, 23.11], [2.684, -0.495, 21.709], [5.212, 3.008, 21.514], [6.719, 9.872, 17.55], [9.266, 4.739, 20.028], [5.849, 2.127, 17.278], [6.465, 3.012, 23.102], [1.074, 3.804, 16.314], [6.541, 8.182, 19.377], [7.612, 4.763, 23.532], [6.666, 1.128, 19.665], [2.687, 3.008, 21.712], [10.428, 8.262, 23.487], [0.759, 5.815, 16.527], [1.873, -0.348, 14.153], [2.374, 1.255, 23.527], [9.062, 8.356, 19.849], [6.465, 6.513, 23.1], [9.447, 2.826, 17.502], [2.686, 5.551, 15.183], [6.158, 6.188, 19.539], [10.354, 3.198, 19.302], [10.12, 7.256, 17.351], [3.804, 1.258, 21.995], [7.615, 1.264, 23.537], [7.936, -0.485, 21.721], [5.644, 2.747, 19.429], [7.612, 8.264, 23.533], [3.803, 4.76, 21.995], [5.494, 9.89, 19.248], [2.684, 6.508, 21.708], [9.054, 8.264, 22.014], [1.019, 8.024, 19.516], [5.284, 5.981, 17.683], [9.528, 5.113, 15.418], [5.211, -0.489, 21.514], [10.432, 1.255, 23.484], [10.463, -0.498, 21.528], [9.992, 6.502, 19.32], [8.031, 8.36, 17.778], [6.768, 4.293, 19.516], [2.387, 6.772, 12.821], [4.026, 9.988, 17.83], [0.483, 3.267, 12.1], [4.917, 0.187, 15.091], [6.059, 1.843, 15.422], [6.175, 8.81, 14.619], [1.517, 2.553, 14.271], [0.254, 8.793, 11.56], [7.855, 7.813, 15.855], [1.925, 9.174, 16.636], [9.704, 1.09, 14.973], [2.671, 1.512, 12.144], [8.054, 1.143, 17.911], [10.468, 9.378, 15.602], [4.814, 3.006, 14.753], [7.277, 5.487, 16.276], [3.078, 10.07, 15.427], [9.058, 6.878, 13.914]]}, "run_times": ["melt and quench of 2 cells with the learned potential PET-MAD, 64 runs (163 atoms): 3,437 to 7,328 s each on 4 vCPUs (AMD EPYC).", "r²SCAN relaxation, 128 runs (163 atoms): 124 to 927 s each on 16 vCPUs (AMD EPYC, Intel Xeon).", "HSE06 single point, 4 runs (163 atoms): 582 to 1,084 s each on 16 vCPUs (AMD EPYC, Intel Xeon)."]}